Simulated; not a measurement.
{"formula": "IrGa2Al", "space_group": "Cmcm", "property": "Bader charges", "method": {"name": "r²SCAN, with Bader's analysis of the density", "program": "our DFT code", "known_error": "In our tests on over 100 crystals, our DFT code's and VASP's mean charges of an element differed by 0.01 e in the median, and by about 0.3 e at most, in perchlorates, where our DFT code's match a calculation with all the electrons."}, "notes": ["A Bader charge is not an oxidation state: in a salt it's usually smaller, and in an alloy it also counts how the atoms share the space.", "Our own script averages the atoms' charges, and gives any maximum of the density on a bond between two like atoms of a non-metal or metalloid to those atoms.", "Electrons between the atoms, as in an electride, count as an atom's unless the density has a maximum there.", "The values leave out spin–orbit coupling."], "values": {"mean_charges_e": {"Ir": -2.45, "Ga": 0.31, "Al": 1.84}, "mean_basin_volumes_Å3": {"Ir": 26.5, "Ga": 14.6, "Al": 8.0}}, "structure": {"cell": {"a": 3.611, "b": 8.739, "c": 8.073}, "sites": [["Ir", "4c", 0, 0.2246, 0.25], ["Ga", "8f", 0, 0.3582, 0.5413], ["Al", "4c", 0, 0.9365, 0.25]], "relaxed_in": "r²SCAN", "starting_structure": "a calculated one from the Alexandria database"}, "ground_state": {"method": "r²SCAN", "program": "our DFT code", "energy_above_hull_meV_per_atom": 72, "magnetic_order": "none"}, "run_times": {"this_property": ["Our DFT code, r²SCAN single point with Bader charges (8 atoms, 648 k-points): 34 s on 4 vCPUs (AMD EPYC)."]}}